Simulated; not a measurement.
{"property": "core-level binding energies and their shifts (XPS)", "surface": "bare TiN(100)", "species": "SOCl2 (thionyl chloride), after a reaction on the surface. It is split into OS (bonded to the surface's Ti) and 2 × Cl (bonded to the surface's Ti). Within the adsorbate 2 S–Cl bonds opened.", "structure_from": "r²SCAN+rVV10 in our DFT code relaxed it, after a search with a learned potential. That search was for the whole adsorbate and met this product on the way, so other products may lie lower, and the barrier to it wasn't calculated. In that functional it lies at -6.31 eV from the clean slab and the free adsorbate.", "series": ["Core levels of the products of the adsorption of chlorinating gases on bare TiN(100), changing the gas", "Core levels of the products of the adsorption of compounds of S on bare TiN(100), changing the ligands", "Core levels of the products of the adsorption of SOCl2 on the metals, nitrides and oxides that meet in selective deposition, changing the surface"], "slab": "The slab was cut from the bulk crystal, with 4 atomic layers. The lowest 2 are held at the bulk's places. Here its cell has 52 Ti, 52 N, S, O and 2 Cl in all, on 1.16 nm², which makes 0.86 of the added species per nm².", "definition": "A binding energy is the energy that takes one electron out of that atom's core shell, with the other electrons relaxed and the nuclei held, as in the main line of an X-ray photoelectron spectrum (XPS). It counts from the Fermi level. For a shift from a gas, the clean face's work function is added. A shift is this line less the other, so that a positive one is a higher binding energy. Its initial-state part is the change in the depth of the shell's Kohn–Sham level without a hole, and its final-state part is the rest, which is negative where the hole is better screened. Satellites, multiplets and vibrations are left out.", "method": "Plane-wave PAW DFT in VASP 6.6.1, in r²SCAN, RPBE and PBEsol, all on that one structure, with a cutoff of 450 eV, real-space projectors, Gaussian smearing of 0.15 eV, a Γ-centred 3×3 mesh, and the Coulomb kernel cut off across the vacuum. The PAW files are Ti_sv, N_GW, S_GW, O and Cl_GW. Each energy is the difference of two self-consistent total energies, with and without the hole (ΔSCF). The hole is spherical and has no spin, and the rest of the core is frozen. The runs have no spin. The electron goes to the Fermi level. Our own classical correction, for a charge and its mirror image with the calculated dipole, takes out the repulsion of the hole's periodic images. Charges are Bader's, from critic2, and count the hole's own. They're only a rough guide to a shift, since a hole makes its atom's basin swell, and the border between two atoms of one element moves easily. So a species' gain of Bader electrons overstates what the hole draws from the slab, most of all where its atom is bonded to the surface. A bond here is a distance within about 0.4 Å of the sum of two covalent radii.", "scale": "The calculation gives only differences, so each functional is made to match one measured line of each element, which no shift depends on: Cl 2p3/2 at 207.39 eV in HCl gas (as given by Beach, 1985); S 2p3/2 at 170.2 eV in H2S gas (as given by Jolly, 1980); O 1s at 539.9 eV in H2O gas (as given by Ozaki et al., 2016); Ti 2p3/2 at 453.8 eV from the Fermi level in titanium (as given by the X-Ray Data Booklet); N 1s at 405.52 eV in NH3 gas (as given by Jana and Herbert, 2023).", "known_errors": "Our lab check was on faces of metals, clean and with atoms or small molecules. r²SCAN missed 19 measured shifts of the substrate's own top atoms by 0.07 eV on average, or 20% of their mean size (RPBE by 0.06 eV and PBEsol by 0.06 eV), and by 0.1 at most, and had the right sign in 15 of the 15 of 0.2 eV or more. It missed 34 binding energies by 0.20 eV on average, or 0.05% (RPBE by 0.26 eV and PBEsol by 0.27 eV), and by 0.7 at most. In a change of those from one species or surface to another it missed by 0.29 eV, or 23% of the changes' mean size. That met our own marks. It had no case like this one, with such a species on this sort of substrate, so these values' errors may be larger. The scale of Ti is set in a metallic crystal, and carries over to other materials less well. On such scales r²SCAN's binding energies of gases were off from measurements by -0.1 to +0.1 eV for Sn, -1.2 to -0.3 eV for Ti, -1.1 to -0.3 eV for Cr, +0.3 to +0.4 eV for Fe and +0.2 to +0.9 eV for Co (at most 0.3%), and no other element was tested. A distance between such a line and another element's has that error too, and shifts between like compounds should be surer. On the molecules by which we chose the PAW files, r²SCAN's shifts differed on average from those of all-electron PySCF, whose whole core relaxes, by 0.09 eV for Cl (3%; 7 molecules; 0.03 eV in the final-state part alone), 0.29 eV for S (6%; 6 molecules; 0.05 eV in the final-state part alone), 0.03 eV for O (2%; 8 molecules; 0.05 eV in the final-state part alone), 0.09 eV for Ti (3%; 3 molecules; 0.10 eV in the final-state part alone) and 0.04 eV for N (1%; 8 molecules; 0.02 eV in the final-state part alone). In tests on Al, Cu or Ru, a line moved by 0.02 eV on average and 0.07 at most with the holes twice as far apart, at the same coverage (6 holes, in PBEsol); by 0.01 eV on average and 0.02 at most with a finer k-mesh (6 holes, in PBEsol); by 0.04 eV on average and 0.14 at most with a cutoff of 600 eV and exact projectors (6 holes, in r²SCAN). At the top of a tall species the holes' distance moved one by 0.11 eV. No thicker slab of a metal was tested. No shift of a surface species from a free molecule was checked against measurements, and such a one also has the error of the face's vacuum level. The lines are for this coverage, and include the field of the species in the other cells. In three PBEsol tests outside metals, a quarter of the coverage moved a line by 0.14 to 0.37 eV, or 14 to 27% of the species' change to the vacuum level. A line also depends on its structure: bonds 0.02 Å shorter moved one molecule's Hf 4f by 0.22 eV.", "substrate": {"about": "Its own lines are of a hole in a supercell of 128 atoms of the bulk crystal, at the slab's calculated lattice. The scales' crystals have lattices of their own, so even a pure metal's line can differ a little from the one that sets its scale.", "binding_energy_eV": {"Ti 2p3/2": {"r²SCAN": 454.73, "RPBE": 454.75, "PBEsol": 454.76}, "N 1s": {"r²SCAN": 397.22, "RPBE": 397.22, "PBEsol": 397.43}}, "clean_face's_work_function_eV": {"r²SCAN": 2.71, "RPBE": 2.63, "PBEsol": 2.91}, "work_function_with_the_species_in_r²SCAN_eV": 4.91}, "lines": [{"line": "Cl 2p3/2", "atom": "Cl1", "which_is": "Cl, bonded to Ti of the surface", "atoms_like_it_with_itself": 2, "bond_lengths_ang": {"surface Ti": [2.29]}, "height_over_the_clean_face's_outermost_heavy_atom_ang": 2.4, "binding_energy_eV": {"r²SCAN": 197.82, "RPBE": 197.82, "PBEsol": 197.81}, "shifts": [{"from": "free SOCl2's Cl bonded to S", "eV": {"r²SCAN": -5.9, "RPBE": -5.88, "PBEsol": -5.71}, "initial-state_part_in_r²SCAN_eV": -3.7, "final-state_part_in_r²SCAN_eV": -2.2}], "in_r²SCAN": {"bader_charge_without_and_with_the_hole_e": [-0.63, 0.01], "species'_gain_of_bader_electrons_with_the_hole": 0.5, "correction_for_the_hole's_images_already_included_eV": -0.04}}, {"line": "S 2p3/2", "atom": "S2", "which_is": "S in OS, bonded to O, and to Ti of the surface", "atoms_like_it_with_itself": 1, "bond_lengths_ang": {"O": [1.64], "surface Ti": [2.41]}, "height_over_the_clean_face's_outermost_heavy_atom_ang": 2.3, "binding_energy_eV": {"r²SCAN": 161.9, "RPBE": 161.91, "PBEsol": 161.99}, "shifts": [{"from": "free SOCl2's S bonded to O and 2 Cl", "eV": {"r²SCAN": -9.78, "RPBE": -9.54, "PBEsol": -9.26}, "initial-state_part_in_r²SCAN_eV": -6.29, "final-state_part_in_r²SCAN_eV": -3.49}], "in_r²SCAN": {"bader_charge_without_and_with_the_hole_e": [0.19, 0.18], "species'_gain_of_bader_electrons_with_the_hole": 0.8, "correction_for_the_hole's_images_already_included_eV": -0.01}}, {"line": "O 1s", "atom": "O3", "which_is": "O in OS, bonded to S, and to Ti of the surface", "atoms_like_it_with_itself": 1, "bond_lengths_ang": {"S": [1.64], "surface Ti": [1.86]}, "height_over_the_clean_face's_outermost_heavy_atom_ang": 1.9, "binding_energy_eV": {"r²SCAN": 530.54, "RPBE": 530.5, "PBEsol": 530.67}, "shifts": [{"from": "free SOCl2's O bonded to S", "eV": {"r²SCAN": -5.89, "RPBE": -5.89, "PBEsol": -5.62}, "initial-state_part_in_r²SCAN_eV": -2.66, "final-state_part_in_r²SCAN_eV": -3.23}], "in_r²SCAN": {"bader_charge_without_and_with_the_hole_e": [-1.1, -0.73], "species'_gain_of_bader_electrons_with_the_hole": 0.75, "correction_for_the_hole's_images_already_included_eV": -0.01}}, {"line": "Ti 2p3/2", "atom": "Ti4", "which_is": "surface Ti bonded to 5 N, and to Cl of the species", "atoms_like_it_with_itself": 2, "bond_lengths_ang": {"N": [2.12, 2.13, 2.13, 2.13, 2.21], "species Cl": [2.31]}, "height_over_the_clean_face's_outermost_heavy_atom_ang": 0.1, "binding_energy_eV": {"r²SCAN": 455.33, "RPBE": 455.26, "PBEsol": 455.25}, "shifts": [{"from": "the substrate's own line", "eV": {"r²SCAN": 0.6, "RPBE": 0.51, "PBEsol": 0.49}, "initial-state_part_in_r²SCAN_eV": 0.66, "final-state_part_in_r²SCAN_eV": -0.06}], "in_r²SCAN": {"bader_charge_without_and_with_the_hole_e": [1.94, 1.56], "correction_for_the_hole's_images_already_included_eV": 0.0}}, {"line": "Ti 2p3/2", "atom": "Ti5", "which_is": "surface Ti bonded to 5 N, and to S of the species", "atoms_like_it_with_itself": 1, "bond_lengths_ang": {"N": [2.11, 2.11, 2.16, 2.16, 2.18], "species S": [2.41]}, "height_over_the_clean_face's_outermost_heavy_atom_ang": 0.0, "binding_energy_eV": {"r²SCAN": 455.03, "RPBE": 454.97, "PBEsol": 454.94}, "shifts": [{"from": "the substrate's own line", "eV": {"r²SCAN": 0.31, "RPBE": 0.22, "PBEsol": 0.19}, "initial-state_part_in_r²SCAN_eV": 0.26, "final-state_part_in_r²SCAN_eV": 0.05}], "in_r²SCAN": {"bader_charge_without_and_with_the_hole_e": [1.88, 1.51], "correction_for_the_hole's_images_already_included_eV": 0.0}}, {"line": "Ti 2p3/2", "atom": "Ti6", "which_is": "surface Ti bonded to 5 N, and to O of the species", "atoms_like_it_with_itself": 1, "bond_lengths_ang": {"N": [2.14, 2.14, 2.14, 2.14, 2.26], "species O": [1.86]}, "height_over_the_clean_face's_outermost_heavy_atom_ang": 0.1, "binding_energy_eV": {"r²SCAN": 455.38, "RPBE": 455.29, "PBEsol": 455.26}, "shifts": [{"from": "the substrate's own line", "eV": {"r²SCAN": 0.65, "RPBE": 0.54, "PBEsol": 0.5}, "initial-state_part_in_r²SCAN_eV": 0.48, "final-state_part_in_r²SCAN_eV": 0.17}], "in_r²SCAN": {"bader_charge_without_and_with_the_hole_e": [1.99, 1.64], "correction_for_the_hole's_images_already_included_eV": 0.0}}], "agreement_of_the_functionals": {"shifts_whose_sign_they_agree_on": 6, "shifts_whose_sign_they_disagree_on": 0, "their_mean_span": "0.23 eV, or 6% of the shifts' mean size"}, "clean_face's_top_atoms'_binding_energies_in_r²SCAN_eV": ["Ti bonded to 5 N, 0.2 Å deep: 454.80", "Ti bonded to 6 N, 2.2 Å deep: 454.55"], "structure": {"about": "In Å, with z along the outward normal. The atoms with lines are numbered, and the rest of the species and the slab's nearest atoms follow.", "cell_ang": [[10.77, 0.0, 0.0], [0.0, 10.77, 0.0], [0.0, 0.0, 19.0]], "atoms": ["Cl1 0.00 0.00 0.00", "S2 -3.88 -0.03 -0.06", "O3 -3.01 1.31 -0.46", "Ti4 -5.93 -3.21 -2.29", "Ti5 -4.28 -0.74 -2.33", "Ti6 -2.63 1.74 -2.23", "Cl -5.94 -3.25 0.02", "N -6.35 -1.13 -2.44", "N -3.85 -2.80 -2.44", "N -5.51 -5.30 -2.45", "N -8.02 -3.63 -2.44", "N -4.72 1.37 -2.53", "N -3.04 3.83 -2.41", "N -2.17 -0.33 -2.51", "N -0.55 2.18 -2.43", "N -4.27 -0.73 -4.51", "N -5.93 -3.21 -4.50", "N -2.61 1.75 -4.50", "Ti -0.12 0.09 -2.28", "Ti -6.76 0.93 -2.54", "Ti -3.45 -4.86 -2.54", "Ti -7.59 -5.70 -2.53", "Ti -8.42 -1.56 -2.53", "Ti -5.11 3.42 -2.55", "Ti -1.78 -2.39 -2.53", "Ti -0.96 4.24 -2.54", "Ti -3.89 -2.78 -4.55", "Ti -6.33 -1.17 -4.55", "Ti -4.65 1.32 -4.57", "Ti -2.20 -0.29 -4.54", "Ti -5.52 -5.25 -4.55"]}, "run_times": ["the ground state of a slab in VASP, in PBEsol and then RPBE and then r²SCAN (108 atoms): 2,457 s on 16 vCPUs (Intel Xeon).", "a core hole of a slab in VASP, in PBEsol and then RPBE and then r²SCAN, 6 runs (108 atoms): 2,111 to 3,660 s each on 16 vCPUs (AMD EPYC, Intel Xeon)."]}